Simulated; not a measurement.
{"formula": "V2Br3Cl", "space_group": "C2/m", "property": "magnetocrystalline anisotropy and orbital moments", "method": {"name": "r²SCAN with spin–orbit coupling, in the projected form, by second variation, without the spins' canting", "program": "dft", "known_error": "On insulators with first-row d³ or high-spin d⁵ ions in our tests, it missed the measured anisotropy by up to 0.35 meV per magnetic atom. On eight of those in the DFT code, second variation missed by up to 0.13 meV, which was half of that crystal's measured value, and gave the wrong sign for one with a tiny anisotropy. r²SCAN has no unique form for spins that can tilt. On 60 random magnets with small cells, in the DFT code but with older PAW data and coarser k-meshes, the spin–orbit part in its multicollinear form, which we trust less, differed from the projected form's by a median of 21%, and had the other sign for 6."}, "notes": ["In the calculated order, spins are opposed in all of the V1–V2 pairs at 3.67 Å and in all of the V2–V2 pairs at 3.73 Å. An element's sites are numbered as they come in the structure. The real crystal's pattern can be another.", "The anisotropy is for 0 K, and includes the dipolar energy. We haven't tested the orbital moments against measurements.", "The remaining notes are on the crystal's structure and ground state.", "A non-collinear magnetic order, of which none was calculated, may be lower.", "In our tests on five chlorides and bromides, the gap in r²SCAN with a U was up to 1.5 eV too narrow.", "r²SCAN+U+rVV10 can choose the wrong magnetic order, or give one to a crystal that really has none."], "caution": "Some of these results are doubtful; see the notes after them.", "values": {"anisotropy_constant_MJ_per_m3": 0.021, "anisotropy_energy_meV_per_magnetic_atom": 0.0097, "easy_axis": "[0.89 0 1]", "hard_axis": "[−0.42 0 1]", "direction_is_clear_of_the_known_error": false, "orbital_moments_μB": {"spins along [0.89 0 1]": {"V1": -0.01, "V2": -0.008}, "spins along b": {"V1": -0.009, "V2": -0.01}}}, "structure": {"cell": {"a": 16.271, "b": 3.765, "c": 12.76, "beta": 130.21}, "sites": [["V", "4i", 0.2488, 0, 0.1264], ["V", "4i", 0.252, 0, 0.6277], ["Br", "4i", 0.1244, 0, 0.1906], ["Br", "4i", 0.3721, 0, 0.554], ["Br", "4i", 0.3718, 0, 0.0599], ["Cl", "4i", 0.1444, 0, 0.7053]], "relaxed_in": "r²SCAN+U+rVV10 (U = 1 eV on V)", "starting_structure": "a calculated one from the Alexandria database"}, "ground_state": {"method": "r²SCAN+U+rVV10", "program": "dft", "energy_above_hull_meV_per_atom": 6, "magnetic_order": "antiferromagnetic"}, "notes_on_the_results": {"notes": ["Spin–orbit coupling is added to the collinear state by second variation. In r²SCAN the spin moments within atomic spheres are V1 ±2.48, V2 ±2.47 μB. This calculation leaves out the U, so its moments and gap differ from the ground state's. Without spin–orbit coupling, and on a rough k-mesh, the gap is about 2.4 eV.", "The easiest direction comes out as [0.89 0 1]. Spins along b cost 0.0097 meV per magnetic atom more, and along [−0.42 0 1], the hardest, 0.0694. The barrier between the first two is K = 0.0209 MJ/m³. K is less than semilocal functionals usually miss by in an insulator, so which direction is easier isn't settled.", "In meV per magnetic atom, the energy along b less that along [0.89 0 1] is made of +0.0200 from spin–orbit coupling in second variation and −0.0102 from the dipolar fields between the atoms (without a sample's shape). Half the change in each element's spin–orbit energy is V +0.0100, Br +0.0086, Cl +0.0015. That splits what two elements cause together equally between them, and would add up to the first part if second order were exact.", "Orbital moments are means over a site's atoms, projected on orthogonalised (Löwdin) atomic orbitals, in second variation, and positive where parallel to the atom's spin.", "The dipolar part is summed over the spin density of the run without spin–orbit coupling. It leaves out each atom's field on itself, taking an atom to be all the points that lie nearest to it. With touching spheres as the atoms, it would be −0.0095 meV per magnetic atom, in place of −0.0102.", "In its projected form, r²SCAN sees the spin density only along the direction that is being tested, so a tilt of the spins away from that direction has no exchange field. Symmetry lets the spins cant when they lie along some of these directions. The projected form leaves out the energy of that canting, which can exceed the whole anisotropy, and reverse its sign. Second variation in the multicollinear form, which includes canting but can also give an ion a false anisotropy, above all one of spin ½, would make the whole energy along b less that along [0.89 0 1] +0.0126 meV per magnetic atom, in place of +0.0097.", "The finest k-mesh has 288 points, with a smearing of 0.05 eV. The directions are compared by their free energies at that smearing. The PAW data and the cutoff, of 429 eV, are the defaults of the DFT code."]}, "run_times": {"this_property": ["r²SCAN single point (12 atoms, 36 k-points, spin-polarised): 20 s on 4 vCPUs (Intel Xeon).", "NumPy and SciPy, dipolar sum over the spin density: 10 s on 4 vCPUs (Intel Xeon).", "r²SCAN single point with force-theorem magnetic anisotropy, continued from the converged state, 3 runs (12 atoms, 36 k-points, spin-polarised): from 33 s to 2.6 min (288-point k-mesh for the non-self-consistent bands) on 4 vCPUs (Intel Xeon), summing to 5.1 min.", "Together these used 22 vCPU-minutes."]}}